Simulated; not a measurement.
{"formula": "FeOCl", "space_group": "Pmmn", "property": "the gap and the moments in HISS, a hybrid with two range separations", "method": {"name": "a middle-range hybrid, starting from the crystal as relaxed in r²SCAN+U+rVV10 (U = 2.5 eV on Fe)", "program": "dft", "run_in": "HISS", "in_general": "HISS has exact exchange only at middle range (Lucero et al., 2012). Spin–orbit coupling and zero-point motion are left out. Allowing for those, in our tests it usually beat HSE06 in main-group semiconductors above 1.5 eV (tetrahedral ones mostly within 0.3), copper and silver halides, and wide-gap ionic crystals, though there it stays too narrow. Narrower gaps were too wide, and transition-metal oxides' by up to 3 eV. The DFT code gives the levels and the moments, and our own scripts find the band edges among them.", "caveats": ["The authors of HISS fitted its three parameters partly to the band gaps of a small set of solids, and this crystal may have been among them."]}, "values": {"band_gap_by_HISS_in_eV": 3.76, "excess_of_the_least_direct_gap_over_the_band_gap_by_HISS_in_eV": 0.02}, "structure": {"origin_choice": 2, "cell": {"a": 3.297, "b": 3.779, "c": 7.9}, "sites": [["Fe", "2a", 0.25, 0.25, 0.1155], ["O", "2b", 0.25, 0.75, 0.048], ["Cl", "2b", 0.25, 0.75, 0.668]], "relaxed_in": "r²SCAN+U+rVV10 (U = 2.5 eV on Fe)", "starting_structure": "a measured one from the Crystallography Open Database"}, "notes_on_the_results": {"notes": ["The DFT code calculated the crystal as relaxed in r²SCAN+U+rVV10, with no atom moved and in its magnetic order, in HISS, which has exact exchange only at middle range, on PBE: at most 36%, where two electrons are 0.8 Å apart, and none where they meet or are far apart.", "Band gap (HISS): 3.76 eV, indirect. The least direct gap is 3.78 eV. That is in the zone of the magnetic cell, which is twice as large as the crystal's primitive cell and folds its bands. r²SCAN+U+rVV10's own gap is 2.14 eV, and its least direct gap is 2.16 eV.", "Moments in HISS: Fe 4.01 (3.89 before), O 0.17 (0.18 before), Cl 0.17 (0.18 before) μB, with a net moment of 0.00 μB per formula unit."]}, "run_times": {"this_calculation": ["HISS single point with band energies (12 atoms, 32 k-points, bands at 3 k-points, spin-polarised): 1.9 min on 16 vCPUs (Intel Xeon)."]}}